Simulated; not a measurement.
{"series": "Responses to fields and strains: Wurtzites with 6 Ca on cation sites and 2 anion vacancies, in a cell of 48 formula units, stress-free", "what_changes": "the host", "about": "These values are gathered from the members' own records, and the series may have further members that aren't given here. A pair of members is compared in the methods that have both. The methods disagree on it if two put it in opposite orders, each by more than any stated margin, and it's otherwise too close to tell if one is within that margin. Signs are counted likewise. A percentage is null where the mean size is within the margin. Agreement between methods doesn't show that they're right.", "quantities": [{"quantity": "the wurtzite phase's static permittivity along c", "methods_and_checks": [{"for": ["AlN", "Al0.75Sc0.25N", "Al0.67Sc0.33N"], "about": "DFT, for one domain at 0 K, from structures that the learned potential PET-MAD proposed. Each functional has its own relaxations. Against measurements, the static permittivity of stress-free cells in r²SCAN+rVV10 had errors of −35 to +15% (9 values) in AlN and its alloys."}, {"for": ["GaN"], "about": "DFT, for one domain at 0 K, from structures that the learned potential PET-MAD proposed. Each functional has its own relaxations. Against measurements, the static permittivity of stress-free cells in r²SCAN+rVV10 had errors of +0 to +1% (2 values) in GaN."}], "members": [{"member": "AlN", "r²SCAN+rVV10": 11.29, "r²SCAN": 11.38, "PBEsol": 12.15, "LDA": 11.84, "HSE06": 11.02}, {"member": "GaN", "note": "Its own record lists a doubt. In r²SCAN+rVV10 and r²SCAN the wurtzite phase's gap is under 0.6 eV, where a functional's error in the gap can weigh heavily on the responses.", "r²SCAN+rVV10": 14.78, "r²SCAN": 13.55, "HSE06": 12.57}, {"member": "Al0.75Sc0.25N", "note": "No value in r²SCAN+rVV10. It had 2 of its 24 columns turn over."}, {"member": "Al0.67Sc0.33N", "note": "Its own record lists a doubt. The wurtzite phase's ions don't respond linearly to strains of ±0.5% in r²SCAN+rVV10, so its linear values may hold only for much smaller ones.", "r²SCAN+rVV10": 16.73, "r²SCAN": 16.08, "HSE06": 16.03}], "agreement": {"margin": 0.05, "all methods": {"on_each_member's_sign": {"agree": 3, "disagree": 0}, "on_each_pair's_order": {"agree": 3, "disagree": 0}}, "r²SCAN against r²SCAN+rVV10": {"on_each_member's_sign": {"agree": 3, "disagree": 0}, "on_each_pair's_order": {"agree": 3, "disagree": 0}, "mean_difference": -0.597, "mean_absolute_difference_as_percent_of_the_mean_size": 4.6, "mean_absolute_difference_in_changes_between_members_as_percent_of_their_mean_size": 24.3}, "HSE06 against r²SCAN+rVV10": {"on_each_member's_sign": {"agree": 3, "disagree": 0}, "on_each_pair's_order": {"agree": 3, "disagree": 0}, "mean_difference": -1.06, "mean_absolute_difference_as_percent_of_the_mean_size": 7.4, "mean_absolute_difference_in_changes_between_members_as_percent_of_their_mean_size": 35.7}}}, {"quantity": "the wurtzite phase's e33, in C/m²", "methods_and_checks": [{"for": ["AlN", "Al0.75Sc0.25N", "Al0.67Sc0.33N"], "about": "DFT, for one domain at 0 K, from structures that the learned potential PET-MAD proposed. Each functional has its own relaxations. Against measurements, the constants e of stress-free cells in r²SCAN+rVV10 had errors of −13 to +24% (14 values) in AlN and its alloys."}, {"for": ["GaN"], "about": "DFT, for one domain at 0 K, from structures that the learned potential PET-MAD proposed. Each functional has its own relaxations. This quantity wasn't checked against measurements in GaN."}], "members": [{"member": "AlN", "r²SCAN+rVV10": 1.69, "r²SCAN": 1.66, "PBEsol": 1.78, "LDA": 1.84, "HSE06": 1.68}, {"member": "GaN", "note": "Its own record lists a doubt. In r²SCAN+rVV10 and r²SCAN the wurtzite phase's gap is under 0.6 eV, where a functional's error in the gap can weigh heavily on the responses.", "r²SCAN+rVV10": 1.32, "r²SCAN": 1.37, "HSE06": 1.41}, {"member": "Al0.75Sc0.25N", "note": "No value in r²SCAN+rVV10. It had 2 of its 24 columns turn over."}, {"member": "Al0.67Sc0.33N", "note": "Its own record lists a doubt. The wurtzite phase's ions don't respond linearly to strains of ±0.5% in r²SCAN+rVV10, so its linear values may hold only for much smaller ones.", "r²SCAN+rVV10": 3.11, "r²SCAN": 2.9, "HSE06": 3.03}], "agreement": {"margin": 0.015, "all methods": {"on_each_member's_sign": {"agree": 3, "disagree": 0}, "on_each_pair's_order": {"agree": 3, "disagree": 0}}, "r²SCAN against r²SCAN+rVV10": {"on_each_member's_sign": {"agree": 3, "disagree": 0}, "on_each_pair's_order": {"agree": 3, "disagree": 0}, "mean_difference": -0.0633, "mean_absolute_difference_as_percent_of_the_mean_size": 4.7, "mean_absolute_difference_in_changes_between_members_as_percent_of_their_mean_size": 14.5}, "HSE06 against r²SCAN+rVV10": {"on_each_member's_sign": {"agree": 3, "disagree": 0}, "on_each_pair's_order": {"agree": 3, "disagree": 0}, "mean_difference": 0.0, "mean_absolute_difference_as_percent_of_the_mean_size": 2.9, "mean_absolute_difference_in_changes_between_members_as_percent_of_their_mean_size": 9.5}}}, {"quantity": "the wurtzite phase's d33 with its plane clamped, in pm/V", "methods_and_checks": [{"for": ["AlN", "Al0.75Sc0.25N", "Al0.67Sc0.33N"], "about": "DFT, for one domain at 0 K, from structures that the learned potential PET-MAD proposed. Each functional has its own relaxations. Against measurements, the constants d of stress-free cells in r²SCAN+rVV10 had errors of −22 to +28% (9 values) in AlN and its alloys."}, {"for": ["GaN"], "about": "DFT, for one domain at 0 K, from structures that the learned potential PET-MAD proposed. Each functional has its own relaxations. This quantity wasn't checked against measurements in GaN."}], "members": [{"member": "AlN", "r²SCAN+rVV10": 6.02, "r²SCAN": 5.94, "PBEsol": 6.94, "LDA": 6.9, "HSE06": 6.02}, {"member": "GaN", "note": "Its own record lists a doubt. In r²SCAN+rVV10 and r²SCAN the wurtzite phase's gap is under 0.6 eV, where a functional's error in the gap can weigh heavily on the responses.", "r²SCAN+rVV10": 4.68, "r²SCAN": 5.11, "HSE06": 5.26}, {"member": "Al0.75Sc0.25N", "note": "No value in r²SCAN+rVV10. It had 2 of its 24 columns turn over."}, {"member": "Al0.67Sc0.33N", "note": "Its own record lists a doubt. The wurtzite phase's ions don't respond linearly to strains of ±0.5% in r²SCAN+rVV10, so its linear values may hold only for much smaller ones.", "r²SCAN+rVV10": 21.22, "r²SCAN": 19.19, "HSE06": 20.88}], "agreement": {"margin": 0.05, "all methods": {"on_each_member's_sign": {"agree": 3, "disagree": 0}, "on_each_pair's_order": {"agree": 3, "disagree": 0}}, "r²SCAN against r²SCAN+rVV10": {"on_each_member's_sign": {"agree": 3, "disagree": 0}, "on_each_pair's_order": {"agree": 3, "disagree": 0}, "mean_difference": -0.56, "mean_absolute_difference_as_percent_of_the_mean_size": 8.0, "mean_absolute_difference_in_changes_between_members_as_percent_of_their_mean_size": 14.9}, "HSE06 against r²SCAN+rVV10": {"on_each_member's_sign": {"agree": 3, "disagree": 0}, "on_each_pair's_order": {"agree": 3, "disagree": 0}, "mean_difference": 0.08, "mean_absolute_difference_as_percent_of_the_mean_size": 2.9, "mean_absolute_difference_in_changes_between_members_as_percent_of_their_mean_size": 5.6}}}, {"quantity": "the wurtzite phase's thickness coupling kt², in %", "methods_and_checks": [{"for": ["AlN", "Al0.75Sc0.25N", "Al0.67Sc0.33N"], "about": "DFT, for one domain at 0 K, from structures that the learned potential PET-MAD proposed. Each functional has its own relaxations. Against measurements, the coupling of stress-free cells in r²SCAN+rVV10 had errors of −4 to +94% (7 values) in AlN and its alloys."}, {"for": ["GaN"], "about": "DFT, for one domain at 0 K, from structures that the learned potential PET-MAD proposed. Each functional has its own relaxations. This quantity wasn't checked against measurements in GaN."}], "members": [{"member": "AlN", "r²SCAN+rVV10": 9.3, "r²SCAN": 8.9, "PBEsol": 10.3, "LDA": 10.8, "HSE06": 9.4}, {"member": "GaN", "note": "Its own record lists a doubt. In r²SCAN+rVV10 and r²SCAN the wurtzite phase's gap is under 0.6 eV, where a functional's error in the gap can weigh heavily on the responses.", "r²SCAN+rVV10": 4.5, "r²SCAN": 5.5, "HSE06": 6.3}, {"member": "Al0.75Sc0.25N", "note": "No value in r²SCAN+rVV10. It had 2 of its 24 columns turn over."}, {"member": "Al0.67Sc0.33N", "note": "Its own record lists a doubt. The wurtzite phase's ions don't respond linearly to strains of ±0.5% in r²SCAN+rVV10, so its linear values may hold only for much smaller ones.", "r²SCAN+rVV10": 30.8, "r²SCAN": 28.1, "HSE06": 30.9}], "agreement": {"margin": 0.15, "all methods": {"on_each_member's_sign": {"agree": 3, "disagree": 0}, "on_each_pair's_order": {"agree": 3, "disagree": 0}}, "r²SCAN against r²SCAN+rVV10": {"on_each_member's_sign": {"agree": 3, "disagree": 0}, "on_each_pair's_order": {"agree": 3, "disagree": 0}, "mean_difference": -0.7, "mean_absolute_difference_as_percent_of_the_mean_size": 9.2, "mean_absolute_difference_in_changes_between_members_as_percent_of_their_mean_size": 14.1}, "HSE06 against r²SCAN+rVV10": {"on_each_member's_sign": {"agree": 3, "disagree": 0}, "on_each_pair's_order": {"agree": 3, "disagree": 0}, "mean_difference": 0.667, "mean_absolute_difference_as_percent_of_the_mean_size": 4.5, "mean_absolute_difference_in_changes_between_members_as_percent_of_their_mean_size": 6.5}}}, {"quantity": "the wurtzite phase's C33, in GPa", "methods_and_checks": [{"for": ["AlN", "Al0.75Sc0.25N", "Al0.67Sc0.33N"], "about": "DFT, for one domain at 0 K, from structures that the learned potential PET-MAD proposed. Each functional has its own relaxations. Against measurements, the stiffness of stress-free cells in r²SCAN+rVV10 had errors of −16 to +14% (19 values) in AlN and its alloys."}, {"for": ["GaN"], "about": "DFT, for one domain at 0 K, from structures that the learned potential PET-MAD proposed. Each functional has its own relaxations. Against measurements, the stiffness of stress-free cells in r²SCAN+rVV10 had errors of −2 to +5% (5 values) in GaN."}], "members": [{"member": "AlN", "r²SCAN+rVV10": 281.0, "r²SCAN": 280.0, "PBEsol": 256.0, "LDA": 267.0, "HSE06": 279.0}, {"member": "GaN", "note": "Its own record lists a doubt. In r²SCAN+rVV10 and r²SCAN the wurtzite phase's gap is under 0.6 eV, where a functional's error in the gap can weigh heavily on the responses.", "r²SCAN+rVV10": 281.0, "r²SCAN": 269.0, "HSE06": 269.0}, {"member": "Al0.75Sc0.25N", "note": "No value in r²SCAN+rVV10. It had 2 of its 24 columns turn over."}, {"member": "Al0.67Sc0.33N", "note": "Its own record lists a doubt. The wurtzite phase's ions don't respond linearly to strains of ±0.5% in r²SCAN+rVV10, so its linear values may hold only for much smaller ones.", "r²SCAN+rVV10": 147.0, "r²SCAN": 151.0, "HSE06": 145.0}], "agreement": {"margin": 1.5, "all methods": {"on_each_member's_sign": {"agree": 3, "disagree": 0}, "on_each_pair's_order": {"agree": 2, "disagree": 0, "too_close_to_tell": 1}}, "r²SCAN against r²SCAN+rVV10": {"on_each_member's_sign": {"agree": 3, "disagree": 0}, "on_each_pair's_order": {"agree": 2, "disagree": 0, "too_close_to_tell": 1}, "mean_difference": -3.0, "mean_absolute_difference_as_percent_of_the_mean_size": 2.4, "mean_absolute_difference_in_changes_between_members_as_percent_of_their_mean_size": 11.9}, "HSE06 against r²SCAN+rVV10": {"on_each_member's_sign": {"agree": 3, "disagree": 0}, "on_each_pair's_order": {"agree": 2, "disagree": 0, "too_close_to_tell": 1}, "mean_difference": -5.33, "mean_absolute_difference_as_percent_of_the_mean_size": 2.3, "mean_absolute_difference_in_changes_between_members_as_percent_of_their_mean_size": 7.5}}}]}